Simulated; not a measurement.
{"series": "Exchange of Cl in MoCl4Z2 (Z neutral) with NH3, in the gas", "what_changes": "the ligand Z, which stays", "about": "These values are gathered from the members' own records, and the series may have further members that aren't given here. A pair of members is compared in the methods that have both. The methods disagree on it if two put it in opposite orders, each by more than any stated margin, and it's otherwise too close to tell if one is within that margin. Signs are counted likewise. A percentage is null where the mean size is within the margin. Agreement between methods doesn't show that they're right.", "quantities": [{"quantity": "the reaction's enthalpy at 298 K, in kJ/mol", "methods_and_checks": ["Single points, in Gaussian bases, on PBE0-D3(BJ) structures, with shared vibrational and spin–orbit terms. CCSD(T) is in a triple-zeta basis, with MP2's correction to quadruple zeta. A member may never have been made. The check that follows covers only the members that are marked as within it. On 30 measured exchange enthalpies (nearly all the mean, per ligand, of replacing all of a centre's halides, methyls or hydrides with HF or water), ωB97M-V is off by a mean of 5 kJ/mol (11%), and passes the marks that were set beforehand."], "members": [{"member": "MoCl4(PMe3)2 (Z = PMe3, trimethylphosphine)", "ωB97M-V": 41.5, "PBE0-D3(BJ)": 48.7, "r²SCAN-D4": 51.3, "ωB97M(2)": 41.5}, {"member": "MoCl4(NCMe)2 (Z = NCMe, acetonitrile)", "ωB97M-V": 34.3, "PBE0-D3(BJ)": 44.7, "r²SCAN-D4": 48.0, "ωB97M(2)": 35.8, "CCSD(T)": 26.7}, {"member": "MoCl4(thf)2 (Z = thf, tetrahydrofuran)", "ωB97M-V": 23.4, "PBE0-D3(BJ)": 32.3, "r²SCAN-D4": 35.0, "ωB97M(2)": 26.3}], "agreement": {"margin": 4.0, "all methods": {"on_each_member's_sign": {"agree": 3, "disagree": 0}, "on_each_pair's_order": {"agree": 2, "disagree": 0, "too_close_to_tell": 1}}, "PBE0-D3(BJ) against ωB97M-V": {"on_each_member's_sign": {"agree": 3, "disagree": 0}, "on_each_pair's_order": {"agree": 2, "disagree": 0, "too_close_to_tell": 1}, "mean_difference": 8.83, "mean_absolute_difference_as_percent_of_the_mean_size": 26.7, "mean_absolute_difference_in_changes_between_members_as_percent_of_their_mean_size": 17.7}, "r²SCAN-D4 against ωB97M-V": {"on_each_member's_sign": {"agree": 3, "disagree": 0}, "on_each_pair's_order": {"agree": 2, "disagree": 0, "too_close_to_tell": 1}, "mean_difference": 11.7, "mean_absolute_difference_as_percent_of_the_mean_size": 35.4, "mean_absolute_difference_in_changes_between_members_as_percent_of_their_mean_size": 21.5}, "ωB97M(2) against ωB97M-V": {"on_each_member's_sign": {"agree": 3, "disagree": 0}, "on_each_pair's_order": {"agree": 3, "disagree": 0}, "mean_difference": 1.47, "mean_absolute_difference_as_percent_of_the_mean_size": 4.4, "mean_absolute_difference_in_changes_between_members_as_percent_of_their_mean_size": 16.0}}}]}